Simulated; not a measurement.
{"formula": "Mg2GeO4", "space_group": "Pnma", "property": "dielectric response", "method": {"name": "r²SCAN perturbation theory, at 0 K", "program": "dft", "known_error": "In our tests against measurements, in r²SCAN, electronic permittivities of main-group and closed-shell compounds were typically 4% too high (65 crystals), and static ones under 20 were 4% off (85, mostly measured at room temperature)."}, "notes": ["The indices and the reflectance, at normal incidence, hold well below the gap and above the vibrations, and the polarisability is by Clausius and Mossotti's relation. A single permittivity is a mean over directions, and the single index and the reflectance follow from the mean electronic permittivity. The principal indices are listed lowest first, and the birefringence is their spread.", "Tensors have x along a and y in the plane of a and b, and a Born tensor is that of the atom at its site's listed position, with a row for each direction of the field. An element's sites are numbered in the structure's order.", "The listed frequencies are harmonic, at Γ and transverse, with each degenerate set given once. Stability away from Γ wasn't calculated.", "The remaining notes are on the crystal's structure and ground state.", "A real form can lie above another if it is made at high pressure or temperature. DFT can also misrank two forms, as r²SCAN puts rutile above anatase, and hcp Co above bcc.", "The gap in r²SCAN is typically 20 to 30% too narrow, by our tests."], "structure": {"cell": {"a": 10.293, "b": 6.023, "c": 4.913}, "sites": [["Mg", "4a", 0, 0, 0], ["Mg", "4c", 0.2243, 0.25, 0.4928], ["Ge", "4c", 0.4053, 0.25, 0.9356], ["O", "4c", 0.06, 0.25, 0.7292], ["O", "4c", 0.4082, 0.25, 0.2883], ["O", "8d", 0.1647, 0.521, 0.2661]], "relaxed_in": "r²SCAN", "starting_structure": "a calculated one from the Materials Project"}, "values": {"static_permittivity": 7.49, "electronic_permittivity": 3.0, "ionic_permittivity": 4.49, "refractive_index": 1.73, "principal_refractive_indices": [1.701, 1.721, 1.774], "birefringence": 0.073, "reflectance_below_the_gap": 0.072, "electronic_polarisability_Å3_per_formula_unit": 7.27, "static_permittivity_tensor": [[7.72, 0, 0], [0, 7.38, 0], [0, 0, 7.37]], "electronic_permittivity_tensor": [[2.89, 0, 0], [0, 2.96, 0], [0, 0, 3.15]], "born_charges_e": [{"site": "Mg1", "mean": 2.01, "tensor": [[1.7, -0.32, 0.11], [-0.27, 2.01, -0.2], [-0.06, 0.12, 2.31]]}, {"site": "Mg2", "mean": 2.14, "tensor": [[2.36, 0, 0.1], [0, 2.08, 0], [-0.07, 0, 1.97]]}, {"site": "Ge", "mean": 2.95, "tensor": [[2.72, 0, 0], [0, 3.01, 0], [-0.02, 0, 3.13]]}, {"site": "O1", "mean": -1.77, "tensor": [[-2.03, 0, -0.13], [0, -1.58, 0], [0, 0, -1.7]]}, {"site": "O2", "mean": -1.8, "tensor": [[-1.45, 0, 0], [0, -1.54, 0], [-0.01, 0, -2.41]]}, {"site": "O3", "mean": -1.76, "tensor": [[-1.65, 0.2, 0.1], [0.23, -1.99, -0.09], [0.06, 0.02, -1.65]]}], "infrared_active_frequencies_cm-1": [118, 164, 179, 233, 237, 262, 269, 277, 281, 286, 293, 355, 357, 376, 384, 388, 389, 390, 415, 428, 441, 446, 455, 456, 479, 479, 501, 519, 702, 702, 755, 763, 776, 795, 797], "permittivity_that_each_adds": [0.0, 0.0, 0.01, 0.0, 0.01, 0.26, 0.08, 0.15, 0.09, 0.09, 0.0, 0.89, 0.03, 0.14, 0.13, 0.03, 0.65, 0.58, 0.12, 0.0, 0.18, 0.12, 0.08, 0.04, 0.0, 0.31, 0.02, 0.0, 0.15, 0.19, 0.0, 0.0, 0.02, 0.12, 0.0], "other_optical_frequencies_cm-1": [78, 137, 146, 150, 166, 166, 166, 205, 208, 233, 233, 269, 278, 279, 279, 297, 310, 323, 329, 342, 351, 352, 355, 357, 390, 400, 403, 418, 419, 430, 450, 460, 496, 501, 502, 515, 540, 674, 682, 702, 723, 724, 756, 767, 794, 802], "highest_polar_longitudinal_frequency_cm-1": 869}, "measured": ["Measured on Mg2GeO4 (Fd-3m): highest zone-centre phonon 777 cm⁻¹ (powder, Raman).", "Measured: refractive index 1.765 (powder, at 589 nm, greatest principal value, grain immersion in white light).", "Measured: refractive index 1.698 (powder, at 589 nm, least principal value, grain immersion in white light).", "Measured: refractive index 1.717 (olivine, at 589 nm, middle principal value)."], "ground_state": {"method": "r²SCAN", "program": "dft", "energy_above_hull_meV_per_atom": 18, "magnetic_order": "none"}, "notes_on_the_results": {"notes": ["Of the 4.49 that the ions add to the mean permittivity, 0.89 comes from the vibration at 355 cm⁻¹ (kinetic energy 56% Mg and 43% O), 0.65 from that at 389 cm⁻¹ (70% O and 30% Mg) and 0.58 from that at 390 cm⁻¹ (51% Mg and 47% O). The lowest vibration that adds 0.1 or more is at 262 cm⁻¹ (83% Mg), and adds 0.26. The polar vibrations' mean frequency, weighted by what each adds and taken over inverse squares, is 376 cm⁻¹.", "The lowest optical vibration's kinetic energy is 47% Ge, 29% O and 24% Mg, and the highest one's 84% O and 15% Ge.", "The structure's symmetry forbids piezoelectricity.", "The remaining notes are on the crystal's structure and ground state.", "The crystal lies 18 meV per atom above another structure of this formula, a measured one (COD 9010486) in space group Fd-3m."]}, "run_times": {"this_property": ["r²SCAN DFPT Γ-point phonons, permittivity and Born charges with their ground state (28 atoms, 36 k-points, 144-point k-mesh for the field's response in a reduced basis): 5.9 min on 16 vCPUs (AMD EPYC)."]}}